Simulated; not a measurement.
{"formula": "NiCo3Cr8S16", "space_group": "R3m", "property": "altermagnetism and spin splitting", "method": {"name": "r²SCAN", "program": "dft", "known_error": "Its classing of a given order agreed with a second analysis for all 137 antiferromagnets in our tests, so it is as sure as the calculated order and structure."}, "notes": ["These values belong to the calculated collinear order, which may well not be the real one, and another order would have others.", "The remaining notes are on the crystal's structure and ground state.", "r²SCAN's large moments can open a gap in a chalcogenide or pnictide of Fe, Co or Ni that is really a metal, as FeSe is, though a real gap may also be over twice as wide.", "r²SCAN can choose the wrong magnetic order, or give one to a crystal that really has none."], "caution": "The crystal's structure or ground state is in some doubt; see the notes after the results.", "values": {"is_altermagnet": false, "largest_spin_moment_within_a_sphere_μB": 2.71}, "structure": {"cell": {"a": 6.99, "c": 34.375}, "sites": [["Ni", "3a", 0, 0, -0.001], ["Co", "3a", 0, 0, 0.1249], ["Co", "3a", 0, 0, 0.5], ["Co", "3a", 0, 0, 0.6249], ["Cr", "3a", 0, 0, 0.3139], ["Cr", "3a", 0, 0, 0.8124], ["Cr", "9b", 0.1657, 0.8343, 0.3959], ["Cr", "9b", 0.1671, 0.8329, 0.8957], ["S", "3a", 0, 0, 0.1911], ["S", "3a", 0, 0, 0.4337], ["S", "3a", 0, 0, 0.6913], ["S", "3a", 0, 0, 0.9328], ["S", "9b", 0.1551, 0.8449, 0.2699], ["S", "9b", 0.1556, 0.8444, 0.7695], ["S", "9b", 0.1738, 0.8262, 0.0231], ["S", "9b", 0.1771, 0.8229, 0.5221]], "relaxed_in": "r²SCAN", "starting_structure": "a calculated one from the Alexandria database"}, "ground_state": {"method": "r²SCAN", "program": "dft", "energy_above_hull_meV_per_atom": 5, "magnetic_order": "antiferromagnetic", "kind_of_order_is_decided_in_this_method": false}, "notes_on_the_results": {"notes": ["In the calculated order, spins are opposed in all of the Cr1–Cr3 pairs at 3.46 Å and in none of the Cr3–Cr3 pairs at 3.48 Å. An element's sites are numbered as they come in the structure. The real crystal's pattern can be another.", "It isn't an altermagnet, since a translation takes one spin's atoms to the other's, which makes the two spins' bands the same at every k-point. None of the orders that were searched is one.", "The remaining notes are on the crystal's structure and ground state.", "The magnetic order is undecided, since the lowest states are too close to rank with confidence."]}}